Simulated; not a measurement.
{"formula": "Rb2Tl2PbBr6", "space_group": "C2/m", "property": "Bader charges", "method": {"name": "r²SCAN+rVV10, with Bader's analysis of the density", "program": "our DFT code", "known_error": "In our tests on over 100 crystals, our DFT code's and VASP's mean charges of an element differed by 0.01 e in the median, and by about 0.3 e at most, in perchlorates, where our DFT code's match a calculation with all the electrons."}, "notes": ["A Bader charge is not an oxidation state: in a salt it's usually smaller, and in an alloy it also counts how the atoms share the space.", "Our own script averages the atoms' charges, and gives any maximum of the density on a bond between two like atoms of a non-metal or metalloid to those atoms.", "The values leave out spin–orbit coupling.", "The remaining notes are on the crystal's structure and ground state.", "Without spin–orbit coupling, the gap in r²SCAN+rVV10 of a halide of Tl or Pb is typically about 10% too narrow.", "With spin–orbit coupling a gap in r²SCAN+rVV10 is usually too narrow, so it needn't be nearer the real one than the gap without."], "values": {"mean_charges_e": {"Rb": 0.84, "Tl": 0.68, "Pb": 1.19, "Br": -0.7}, "mean_basin_volumes_Å3": {"Rb": 28.8, "Tl": 33.6, "Pb": 25.5, "Br": 42.2}}, "structure": {"cell": {"a": 8.538, "b": 13.814, "c": 7.714, "beta": 110.26}, "sites": [["Rb", "4g", 0, 0.3422, 0], ["Tl", "4h", 0, 0.1807, 0.5], ["Pb", "2a", 0, 0, 0], ["Br", "4i", 0.2057, 0, 0.7475], ["Br", "8j", 0.2293, 0.1547, 0.2367]], "relaxed_in": "r²SCAN+rVV10", "starting_structure": "a calculated one from the Alexandria database"}, "ground_state": {"method": "r²SCAN+rVV10", "program": "our DFT code", "energy_above_hull_meV_per_atom": 48, "magnetic_order": "none"}, "notes_on_the_results": {"notes": ["The basins leave out 5% of the cell, where the density is under 0.001 electrons per bohr³."]}, "run_times": {"this_property": ["Our DFT code, r²SCAN+rVV10 single point with Bader charges (11 atoms, 96 k-points): 13 s on 16 vCPUs (Intel Xeon)."]}}